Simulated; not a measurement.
{"formula": "K4Ge(P2S6)2", "space_group": "C2/c", "property": "relaxed structure and ground state", "method": {"name": "SCAN", "program": "VASP 6.6.1", "in_general": "The crystal is relaxed with density functional theory in VASP, a plane-wave PAW code, using SCAN, a meta-GGA functional, with spin. DFT starts from a learned potential's guess (PET-MAD or PET-OMat) where that lies near the starting structure, and from the starting structure too where the guess goes far. A few collinear magnetic orders are tried wherever a moment survives, and the relaxation keeps the starting symmetry unless such an order lowers it. All this is at 0 K, for perfectly ordered crystals, without zero-point energy, spin–orbit coupling, a Hubbard U or long-range dispersion forces. VASP gives the energies, forces and stresses, and our own optimiser moves the atoms and the cell, with the stress corrected for the finite cutoff."}, "values": {"volume_Å3_per_atom": 26.27, "density_g_per_cm3": 2.22, "formation_energy_eV_per_atom": -0.797, "band_gap_eV": 2.41, "least_direct_gap_eV": 2.45, "magnetic_order": "none"}, "structure": {"cell": {"a": 12.212, "b": 7.877, "c": 23.31, "beta": 100.27}, "sites": [["K", "8f", 0.0998, 0.0854, 0.1833], ["K", "8f", 0.1857, 0.4793, 0.5446], ["Ge", "4e", 0, 0.5388, 0.25], ["P", "8f", 0.0975, 0.2892, 0.8745], ["P", "8f", 0.1474, 0.4362, 0.3836], ["S", "8f", 0.0401, 0.3048, 0.4191], ["S", "8f", 0.0636, 0.3234, 0.6792], ["S", "8f", 0.0788, 0.2095, 0.9515], ["S", "8f", 0.1418, 0.3743, 0.2923], ["S", "8f", 0.1929, 0.1582, 0.83], ["S", "8f", 0.1954, 0.0743, 0.5781]], "relaxed_in": "SCAN", "starting_structure": "a measured one from the Crystallography Open Database", "before_relaxation": {"space_group": "C2/c", "cell": {"a": 12.169, "b": 7.838, "c": 23.185, "beta": 100.19}, "sites": [["K", "8f", 0.0974, 0.0821, 0.1841], ["K", "8f", 0.1862, 0.4786, 0.5458], ["Ge", "4e", 0, 0.5367, 0.25], ["P", "8f", 0.0955, 0.2906, 0.874], ["P", "8f", 0.1473, 0.4357, 0.3834], ["S", "8f", 0.0406, 0.3019, 0.4192], ["S", "8f", 0.0655, 0.3275, 0.6797], ["S", "8f", 0.0764, 0.2097, 0.9511], ["S", "8f", 0.1413, 0.3722, 0.2922], ["S", "8f", 0.1899, 0.159, 0.8285], ["S", "8f", 0.1951, 0.0711, 0.5783]]}}, "measured": ["Measured at an unlisted temperature: a = 12.169 Å, b = 7.838 Å, c = 23.185 Å and β = 100.19° (Morris et al., Journal of the American Chemical Society, 2012; COD 4119038). The relaxed volume is 1.4% larger. In the measured cell, the relaxed fractional coordinates put every atom within 0.05 Å of its measured place."], "notes_on_the_results": {"notes": ["Relaxed K₄Ge(P₂S₆)₂: space group C2/c, 42 atoms in the primitive cell, 26.27 Å³ per atom, 2.22 g/cm³", "Neighbours: K1 has 9 S at 3.16 to 4.02 Å [1 more S at 4.19 Å]. K2 has 10 S at 3.28 to 3.99 Å [2 more S at 4.75 to 4.88 Å]. Ge has 4 S (2 at 2.23 and 2 at 2.25 Å) [GeS₄ tetrahedron, angles 105 to 122°]. P1 and P2 have 3 S at 1.95 to 2.17 Å and 1 P at 2.25 Å. S1 and S6 have 1 P at 1.97 Å and 3 K at 3.16 to 3.47 Å. S2 has 1 P at 2.15 Å, 1 Ge at 2.23 Å (P–S–Ge 95°) and 2 K at 3.25 and 3.91 Å. S3 has 1 P at 1.95 Å and 3 K (1 at 3.38, 1 at 3.39 and 1 at 3.88 Å). S4 has 1 P at 2.17 Å, 1 Ge at 2.25 Å (P–S–Ge 101°) and 3 K (1 at 3.38, 1 at 3.52 and 1 at 3.85 Å). S5 has 1 P at 1.98 Å and 4 K (2 at 3.30 to 3.34 and 2 at 3.91 to 4.02 Å). The shortest K–P distance is 3.72 Å.", "Formation energy: −0.797 eV per atom, from bcc K (space group Im-3m), Ge (space group Fd-3m), black P (space group Cmce; measured enthalpies usually start from red P or else from white P, which lies higher) and orthorhombic S₈ (space group Fddd).", "Magnetism: no moments survive from a start with parallel spins.", "Band gap (SCAN): 2.41 eV, indirect, from a point near k = (0.38, 0, −0.63) to a point near k = (0, 0.18, 0). At their nearest, the two edges' k-points lie 0.28 Å⁻¹ apart. The least direct gap is 2.45 eV, at Γ. Here k is in the reciprocal axes of the conventional cell."]}, "run_times": {"this_calculation": ["The learned potential PET-MAD, first guess at the structure, which DFT may not use (42 atoms): 14 s on 4 vCPUs (AMD EPYC).", "VASP, SCAN single point, 2 runs (42 atoms): 14 min (9 k-points, spin-polarised, light settings) and 19 min (24 k-points) on 16 vCPUs (AMD EPYC).", "The learned potential PET-OMat, finite-difference Hessian to precondition DFT's relaxation (42 atoms): 12 s on 4 vCPUs (AMD EPYC).", "VASP, SCAN relaxation (42 atoms, 9 k-points, 4 steps): 45 min on 32 vCPUs (AMD EPYC).", "VASP, SCAN single point with band energies (42 atoms, 12 k-points, bands at 79 k-points): 44 min on 32 vCPUs (Intel Xeon).", "Together these used 56 vCPU-hours."]}}